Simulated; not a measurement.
{"series": "Adatoms on Ti(0001) under 1.5% of biaxial tension", "what_changes": "the adatom", "about": "These values are gathered from the members' own records, and the series may have further members that aren't given here. A pair of members is compared in the methods that have both. The methods disagree on it if two put it in opposite orders, each by more than any stated margin, and it's otherwise too close to tell if one is within that margin. Signs are counted likewise. A percentage is null where the mean size is within the margin. Agreement between methods doesn't show that they're right.", "quantities": [{"quantity": "barrier for hopping, in the easiest direction, in eV", "methods_and_checks": ["Plane-wave PAW in the DFT code. Sites and paths were searched on a learned potential that was corrected to each member's first method, and were converged in every semilocal one, while any hybrid's values are single points. A barrier for hopping is the highest saddle on the lowest route that was found from the adatom's lowest site to a copy of it, less that site's energy. On flat faces, mostly of metals, r²SCAN+rVV10's barriers have a median error of 26% against 87 measurements, which misses our mark of 20%. No strained, capped, alloyed or partly covered metal was among them."], "members": [{"member": "Al", "PBEsol": 0.07, "r²SCAN+rVV10": 0.008, "RPBE": 0.105}, {"member": "Ti", "PBEsol": 0.093, "r²SCAN+rVV10": 0.252, "RPBE": 0.064}, {"member": "Mn", "note": "Its own record lists a doubt, and the adatom is only metastable on the surface.", "PBEsol": 0.175, "r²SCAN+rVV10": 0.056}, {"member": "Co", "note": "Its own record lists a doubt, and the adatom is only metastable on the surface. A rearranged structure has an adsorption energy of -6.20 eV in PBEsol.", "PBEsol": 0.271, "r²SCAN+rVV10": 0.124, "RPBE": 0.217}, {"member": "Ni", "note": "Its own record lists a doubt, and the adatom is only metastable on the surface. A rearranged structure has an adsorption energy of -5.72 eV in PBEsol.", "PBEsol": 0.185, "r²SCAN+rVV10": 0.121, "RPBE": 0.149}, {"member": "Cu", "PBEsol": 0.029, "r²SCAN+rVV10": 0.049, "RPBE": 0.031}, {"member": "Mo", "note": "Its own record lists a doubt, and the adatom is only metastable on the surface.", "PBEsol": 0.231, "r²SCAN+rVV10": 0.075, "RPBE": 0.163}, {"member": "Ru", "PBEsol": 0.321, "r²SCAN+rVV10": 0.193, "RPBE": 0.252}, {"member": "Ag", "PBEsol": 0.047, "r²SCAN+rVV10": 0.05, "RPBE": 0.039}, {"member": "Ta", "PBEsol": 0.068, "r²SCAN+rVV10": 0.036, "RPBE": 0.067}, {"member": "W", "note": "Its own record lists a doubt.", "PBEsol": 0.163, "r²SCAN+rVV10": 0.12, "RPBE": 0.156}, {"member": "Ir", "PBEsol": 0.326, "r²SCAN+rVV10": 0.21, "RPBE": 0.287}, {"member": "Pt", "PBEsol": 0.266, "r²SCAN+rVV10": 0.192, "RPBE": 0.238}, {"member": "Au", "PBEsol": 0.111, "r²SCAN+rVV10": 0.114, "RPBE": 0.108}], "agreement": {"margin": 0.02, "all methods": {"on_each_member's_sign": {"agree": 13, "disagree": 0, "too_close_to_tell": 1}, "on_each_pair's_order": {"agree": 53, "disagree": 17, "too_close_to_tell": 21}}, "r²SCAN+rVV10 against PBEsol": {"on_each_member's_sign": {"agree": 13, "disagree": 0, "too_close_to_tell": 1}, "on_each_pair's_order": {"agree": 56, "disagree": 14, "too_close_to_tell": 21}, "mean_difference": -0.054, "mean_absolute_difference_as_percent_of_the_mean_size": 47.8, "mean_absolute_difference_in_changes_between_members_as_percent_of_their_mean_size": 77.1}, "RPBE against PBEsol": {"on_each_member's_sign": {"agree": 13, "disagree": 0}, "on_each_pair's_order": {"agree": 66, "disagree": 1, "too_close_to_tell": 11}, "mean_difference": -0.0235, "mean_absolute_difference_as_percent_of_the_mean_size": 17.4, "mean_absolute_difference_in_changes_between_members_as_percent_of_their_mean_size": 28.0}}}, {"quantity": "adsorption energy, in eV", "methods_and_checks": ["Plane-wave PAW in the DFT code. Sites and paths were searched on a learned potential that was corrected to each member's first method, and were converged in every semilocal one, while any hybrid's values are single points. An adsorption energy is from the clean slab and the free atom, and is negative where the atom binds. Against 26 measured adsorption energies of metal atoms, nearly all on metals, r²SCAN+rVV10's median error is 26% (0.53 eV; always guessing the measured median gives 15%), and it binds too strongly in 21. That misses our mark of 10%."], "members": [{"member": "Al", "PBEsol": -3.875, "r²SCAN+rVV10": -3.6, "RPBE": -3.216}, {"member": "Ti", "PBEsol": -5.002, "r²SCAN+rVV10": -4.088, "RPBE": -4.02}, {"member": "Mn", "note": "Its own record lists a doubt, and the adatom is only metastable on the surface.", "PBEsol": -3.666, "r²SCAN+rVV10": -2.972, "RPBE": -2.752}, {"member": "Co", "note": "Its own record lists a doubt, and the adatom is only metastable on the surface. A rearranged structure has an adsorption energy of -6.20 eV in PBEsol.", "PBEsol": -5.749, "r²SCAN+rVV10": -4.097, "RPBE": -4.297}, {"member": "Ni", "note": "Its own record lists a doubt, and the adatom is only metastable on the surface. A rearranged structure has an adsorption energy of -5.72 eV in PBEsol.", "PBEsol": -5.581, "r²SCAN+rVV10": -4.462, "RPBE": -4.358}, {"member": "Cu", "PBEsol": -3.861, "r²SCAN+rVV10": -3.601, "RPBE": -3.019}, {"member": "Mo", "note": "Its own record lists a doubt, and the adatom is only metastable on the surface.", "PBEsol": -5.572, "r²SCAN+rVV10": -3.982, "RPBE": -4.16}, {"member": "Ru", "PBEsol": -7.955, "r²SCAN+rVV10": -6.401, "RPBE": -6.349}, {"member": "Ag", "PBEsol": -3.263, "r²SCAN+rVV10": -3.007, "RPBE": -2.389}, {"member": "Ta", "PBEsol": -6.798, "r²SCAN+rVV10": -5.912, "RPBE": -5.471}, {"member": "W", "note": "Its own record lists a doubt.", "PBEsol": -6.768, "r²SCAN+rVV10": -5.421, "RPBE": -5.372}, {"member": "Ir", "PBEsol": -9.239, "r²SCAN+rVV10": -7.971, "RPBE": -7.655}, {"member": "Pt", "PBEsol": -7.9, "r²SCAN+rVV10": -7.203, "RPBE": -6.559}, {"member": "Au", "PBEsol": -4.688, "r²SCAN+rVV10": -4.436, "RPBE": -3.641}], "agreement": {"margin": 0.02, "all methods": {"on_each_member's_sign": {"agree": 14, "disagree": 0}, "on_each_pair's_order": {"agree": 81, "disagree": 7, "too_close_to_tell": 3}}, "r²SCAN+rVV10 against PBEsol": {"on_each_member's_sign": {"agree": 14, "disagree": 0}, "on_each_pair's_order": {"agree": 81, "disagree": 7, "too_close_to_tell": 3}, "mean_difference": 0.912, "mean_absolute_difference_as_percent_of_the_mean_size": 16.0, "mean_absolute_difference_in_changes_between_members_as_percent_of_their_mean_size": 28.9}, "RPBE against PBEsol": {"on_each_member's_sign": {"agree": 14, "disagree": 0}, "on_each_pair's_order": {"agree": 87, "disagree": 2, "too_close_to_tell": 2}, "mean_difference": 1.19, "mean_absolute_difference_as_percent_of_the_mean_size": 20.8, "mean_absolute_difference_in_changes_between_members_as_percent_of_their_mean_size": 16.6}}}, {"quantity": "barrier for exchange with a surface atom, in eV", "methods_and_checks": ["Plane-wave PAW in the DFT code. Sites and paths were searched on a learned potential that was corrected to each member's first method, and were converged in every semilocal one, while any hybrid's values are single points. In an exchange the adatom takes a surface atom's place, and that atom becomes the adatom. On flat faces, mostly of metals, r²SCAN+rVV10's barriers have a median error of 26% against 87 measurements, which misses our mark of 20%. No strained, capped, alloyed or partly covered metal was among them."], "members": [{"member": "Mn", "note": "Its own record lists a doubt, and the adatom is only metastable on the surface.", "PBEsol": 0.47}, {"member": "Co", "note": "Its own record lists a doubt, and the adatom is only metastable on the surface. A rearranged structure has an adsorption energy of -6.20 eV in PBEsol.", "PBEsol": 0.829, "RPBE": 1.17}, {"member": "Mo", "note": "Its own record lists a doubt, and the adatom is only metastable on the surface.", "PBEsol": 0.37, "RPBE": 0.81}, {"member": "Ta", "PBEsol": 0.541}, {"member": "W", "note": "Its own record lists a doubt.", "PBEsol": 0.363, "r²SCAN+rVV10": 0.837, "RPBE": 0.781}], "agreement": {"margin": 0.02, "all methods": {"on_each_member's_sign": {"agree": 3, "disagree": 0}, "on_each_pair's_order": {"agree": 2, "disagree": 0, "too_close_to_tell": 1}}, "RPBE against PBEsol": {"on_each_member's_sign": {"agree": 3, "disagree": 0}, "on_each_pair's_order": {"agree": 2, "disagree": 0, "too_close_to_tell": 1}, "mean_difference": 0.4, "mean_absolute_difference_as_percent_of_the_mean_size": 76.8, "mean_absolute_difference_in_changes_between_members_as_percent_of_their_mean_size": 21.2}}}]}